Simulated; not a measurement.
{"formula": "YAl3(BO3)4", "space_group": "R32", "property": "relaxed structure and ground state", "method": {"name": "SCAN", "program": "VASP 6.6.1", "in_general": "The crystal is relaxed with density functional theory in VASP, a plane-wave PAW code, using SCAN, a meta-GGA functional, with spin. DFT starts from a learned potential's guess (PET-MAD or PET-OMat) where that lies near the starting structure, and from the starting structure too where the guess goes far. A few collinear magnetic orders are tried wherever a moment survives, and the relaxation keeps the starting symmetry unless such an order lowers it. All this is at 0 K, for perfectly ordered crystals, without zero-point energy, spin–orbit coupling, a Hubbard U or long-range dispersion forces. VASP gives the energies, forces and stresses, and our own optimiser moves the atoms and the cell, with the stress corrected for the finite cutoff."}, "values": {"volume_Å3_per_atom": 8.93, "density_g_per_cm3": 3.76, "formation_energy_eV_per_atom": -3.124, "band_gap_eV": 6.1, "least_direct_gap_eV": 6.16, "magnetic_order": "none"}, "structure": {"cell": {"a": 9.266, "c": 7.209}, "sites": [["Y", "3a", 0, 0, 0], ["Al", "9d", 0.444, 0, 0], ["B", "3b", 0, 0, 0.5], ["B", "9e", 0.5573, 0, 0.5], ["O", "9e", 0.1488, 0, 0.5], ["O", "9e", 0.4089, 0, 0.5], ["O", "18f", 0.0333, 0.8161, 0.1882]], "relaxed_in": "SCAN", "starting_structure": "a calculated one from the Materials Project", "before_relaxation": {"space_group": "R32", "cell": {"a": 9.365, "c": 7.312}, "sites": [["Y", "3a", 0, 0, 0], ["Al", "9d", 0.4448, 0, 0], ["B", "3b", 0, 0, 0.5], ["B", "9e", 0.5565, 0, 0.5], ["O", "9e", 0.1486, 0, 0.5], ["O", "9e", 0.4082, 0, 0.5], ["O", "18f", 0.0324, 0.8159, 0.1882]]}}, "notes_on_the_results": {"notes": ["Relaxed YAl₃(BO₃)₄: space group R32, 20 atoms in the primitive cell, 8.93 Å³ per atom, 3.76 g/cm³", "Neighbours: Y has 6 O at 2.32 Å [distorted YO₆ trigonal prism; 6 more O at 3.05 Å]. Al has 6 O (2 at 1.86, 2 at 1.91 and 2 at 1.92 Å) [AlO₆ octahedron, angles 78 to 98°]. B1 and B2 have 3 O at 1.36 to 1.38 Å. O1 and O2 have 1 B at 1.38 Å and 2 Al at 1.91 to 1.92 Å. O3 has 1 B at 1.36 Å, 1 Al at 1.86 Å (B–O–Al 134°) and 1 Y at 2.32 Å. The shortest Al–Al distance is 2.99 Å and Y–Al 3.63 Å.", "Formation energy: −3.124 eV per atom, from hcp Y (space group P6_3/mmc, ferromagnetic in SCAN, unlike the real metal), fcc Al (space group Fm-3m), α-rhombohedral B (space group R-3m) and O₂ molecules.", "Magnetism: no moments survive from a start with parallel spins.", "Band gap (SCAN): 6.10 eV, indirect, from the zone-boundary point k = (0, 1, 0.5) to a point near k = (0.03, 0, 0.56). The least direct gap is 6.16 eV, at a point near k = (0.19, 0.05, 0.57). Here k is in the reciprocal axes of the conventional cell."]}, "run_times": {"this_calculation": ["VASP, SCAN single point, 2 runs (20 atoms): 3.2 min (5×5×5 k-mesh) and 4.7 min (3×3×3 k-mesh, spin-polarised, light settings) on 4 vCPUs (AMD EPYC).", "The learned potential PET-OMat, finite-difference Hessian to precondition DFT's relaxation (20 atoms): 10 s on 4 vCPUs (Intel Xeon).", "VASP, SCAN relaxation (20 atoms, 3×3×3 k-mesh, 3 steps): 4.8 min on 4 vCPUs (AMD EPYC).", "VASP, SCAN single point with band energies (20 atoms, 4×4×4 k-mesh, bands at 122 k-points): 14 min on 4 vCPUs (AMD EPYC).", "Together these used 1.8 vCPU-hours."]}}